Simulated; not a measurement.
{"formula": "Sr2Bi2O7", "space_group": "Imma", "property": "vacancy", "of": {"defect": "O vacancy", "site": ["O", "8h", 0, 0.0949, 0.2747], "charge": 0}, "method": {"name": "r²SCAN supercell, relaxed in a fixed cell", "program": "dft", "known_error": "In 25 pure metals the vacancy's energy was 0.3 eV from the measured one on average and up to 1.1 eV off, and O's in twelve oxides 0.8 eV and up to 1.9; no alloy or metallic compound was checked, and of magnetic compounds only two oxides, whose O vacancies were 0.3 and 0.9 eV too high."}, "notes": ["It is in a supercell of 88 atoms that repeats every 11.1 Å.", "In the compound the chemical potential of O is at most its element's, and wherever it is lower, the vacancy costs less by as much.", "Only the neutral defect was calculated, though in a crystal with a gap a charged one may cost less.", "An element's sites are numbered in the order in which the structure lists them.", "The values leave out spin–orbit coupling."], "values": {"formation_energy_with_its_atom_put_in_its_element_eV": 1.67, "the_same_with_no_atom_moved_eV": 2.31, "element_as": "O₂ molecules", "change_of_net_moment_muB": 0.0}, "structure": {"cell": {"a": 7.814, "b": 10.811, "c": 7.892}, "sites": [["Sr", "4a", 0, 0, 0], ["Sr", "4c", 0.25, 0.25, 0.25], ["Bi", "4b", 0, 0, 0.5], ["Bi", "4d", 0.25, 0.25, 0.75], ["O", "4e", 0, 0.25, 0.8526], ["O", "8h", 0, 0.0949, 0.2747], ["O", "16j", 0.2115, 0.1185, 0.5599]], "relaxed_in": "r²SCAN", "starting_structure": "a guess, made by putting other elements into another crystal's structure, and relaxing or resizing it with learned potentials"}, "ground_state": {"method": "r²SCAN", "program": "dft", "energy_above_hull_meV_per_atom": 0, "magnetic_order": "none"}, "notes_on_the_results": {"notes": ["Of the sites that DFT relaxed, the cheapest is O2. In the unrelaxed cell, electrons or holes crowd the bands, for which our own rough estimate has taken 0.20 eV off. Without such corrections, relaxing gains 0.84 eV.", "Relaxing moves the nearest atoms: 1 Bi by 0.02 Å outwards; 1 Sr by 0.03 Å outwards. The only distance that shortens by 0.4 Å or more, to under 3.6 Å, is Bi–O, from 3.88 to 3.42 Å.", "The crystal's gap in r²SCAN is 0.79 eV, and the vacancy leaves 2.0 electrons in it, about 0.5 eV above the valence band.", "A learned potential (PET-OMat) gave DFT its first guesses. It also pushed the atoms around this vacancy to look for other minima, and the lowest that it reached in that way led DFT to the same energy as another starting structure. From the undistorted crystal, DFT reached the same energy. Also relaxed: O3, 0.11 eV higher (its largest move is O's 0.24 Å and its highest filled level lies about 0.7 eV above the valence band); O1, 0.50 eV higher (its largest move is Sr's 0.25 Å and its highest filled level lies about 0.7 eV above the valence band).", "The remaining notes are on the crystal's structure and ground state.", "At its size, the gap in r²SCAN is typically 20 to 40% too narrow, by our tests, and can be under half the real one."]}, "run_times": {"this_property": ["The learned potential PET-OMat, relaxations of a supercell with a vacancy (87 atoms, 3 defect positions): 74 s on 16 vCPUs (Intel Xeon).", "r²SCAN relaxation in a fixed cell, 6 runs (2×2×2 k-mesh): from 35 s (88 atoms, 5 steps) to 87 s (87 atoms, 10 steps) on 16 vCPUs (AMD EPYC), summing to 5.0 min.", "r²SCAN single point, 15 runs (87 atoms): from 20 s (2×2×2 k-mesh) to 90 s (32 k-points) on 16 vCPUs (AMD EPYC), summing to 11 min.", "r²SCAN single point, 2 runs (22 atoms): 12 s (32 k-points) and 25 s (128 k-points) on 4 vCPUs (AMD EPYC).", "Together these used 4.8 vCPU-hours.", "Its runs, timed or not, include those on the perfect crystal, but not any shared ones behind its element's energy."]}}